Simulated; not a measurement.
{"formula": "RbClF6", "space_group": "R-3", "property": "band gap", "method": {"name": "HSE06, without phonons or spin–orbit coupling, but for the values that name the coupling", "program": "dft"}, "notes": ["HSE06's band edges were sought on its k-mesh, at points where the ground state's bands lie at or near their edges, and where its own levels pointed to a narrower gap. So a place that symmetry doesn't fix is usually taken from those bands, and is only rough.", "Coordinates of k are in the reciprocal axes of the conventional cell."], "structure": {"cell": {"a": 7.541, "c": 7.437}, "sites": [["Rb", "3a", 0, 0, 0], ["Cl", "3b", 0, 0, 0.5], ["F", "18f", 0.0582, 0.2155, 0.6414]], "relaxed_in": "r²SCAN", "starting_structure": "a calculated one from the Alexandria database"}, "values": {"band_gap_eV": 4.59, "gap_type": "indirect", "valence_top_at": "near k = (0, 0, 0.87)", "conduction_bottom_at": "zone-boundary point k = (0.5, 0, 0.5)", "least_direct_gap_eV": 4.63, "least_direct_gap_at": "zone-boundary point k = (0.5, 0, 0.5)", "band_gap_with_spin_orbit_eV": 4.57}, "ground_state": {"method": "r²SCAN", "program": "dft", "energy_above_hull_meV_per_atom": 0, "band_gap_eV": 3.67, "magnetic_order": "none"}, "notes_on_the_results": {"notes": ["The gap with spin–orbit coupling is HSE06's, less the 0.02 eV that the coupling takes from the gap in r²SCAN on this structure."], "on_the_method": {"known_error": "In our tests on ten ionic halides to which it gave 4 to 6 eV, HSE06 was 1.1 to 2.6 eV narrower than the measured band gap."}}, "run_times": {"this_property": ["HSE06 single point with band energies (8 atoms, 54 k-points, bands at 3 k-points): 8 s on 16 vCPUs (Intel Xeon).", "r²SCAN+SOC single point with band energies (8 atoms, 81 k-points, with a search for the band edges over many further k-points): 12 s on 16 vCPUs (Intel Xeon).", "Together these used 5.3 vCPU-minutes.", "Of these, the runs added for a study of the band edges with spin–orbit coupling (methods run: r²SCAN+SOC) used 3.2 vCPU-minutes.", "A calculation may also rest on runs that weren't added for it."]}}